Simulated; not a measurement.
{"formula": "VFe2Ir5", "space_group": "Fmm2", "property": "orbital make-up of the electronic states", "method": {"name": "r²SCAN, with Löwdin's projections of the states", "program": "our DFT code", "known_error": "In our tests on 61 crystals, our DFT code and VASP agreed within 0.05 eV on a centre and 1 point on a share nine times in ten, but another choice of orbitals often changes a share by 10 to 60% of itself, and typically moves a centre by 0.1 eV, or by 0.3 for an early metal's d and 0.7 for a metal's p."}, "notes": ["Our DFT code projects the states on free atoms' orbitals, made orthogonal by Löwdin's method, and our own script averages over energy, so counts and shares are approximate.", "A shell's centre is the mean energy of the middle 80% of its filled states, over all its element's atoms, and its marks are the means around their 10% and 90% points. Its count includes its share of the bonds, so a formally empty shell has one too.", "Energies are from the Fermi level, and states are counted down to −12 eV, or −17 for V 3d. A shell may have gaps between its marks, so its centre is a mean and needn't be a level. Weight in a distant band can pull a mark far out, and the centre too.", "Densities of states are of both spins, and are converged to about 5%, except beside narrow peaks and in dips. Those at the Fermi level are averaged over about 0.1 eV, so beside a steep edge they take in its tail.", "The rest of the states lies in shells that aren't named, such as most elements' outer s, or in no orbital, as between the atoms. Most metals' empty p shells aren't projected on, so their neighbours' counts and shares take in part of that weight.", "These states are calculated without spin–orbit coupling, which would split Ir 5d.", "The remaining notes are on the crystal's structure and ground state.", "r²SCAN puts the magnetic metals Cr, Fe and Co too low in energy beside many of their compounds, so one that has been made can seem unstable, most of all where that element is among its competing phases.", "r²SCAN can give a metal moments that are too large, or that the real one lacks, and can choose the wrong order."], "values": {"filled_shells": {"V 3d": {"electrons_per_atom": 3.9, "centre_eV": -2.39, "lower_mark_eV": -5.8, "upper_mark_eV": -0.3}, "Fe 3d": {"electrons_per_atom": 6.5, "centre_eV": -3.5, "lower_mark_eV": -5.7, "upper_mark_eV": -1.0}, "Ir 5d": {"electrons_per_atom": 7.9, "centre_eV": -3.76, "lower_mark_eV": -6.4, "upper_mark_eV": -1.0}}, "states_at_the_fermi_level_per_eV_per_atom": 0.71, "mean_states_per_eV_per_atom_in_ranges_from_the_fermi_level": {"−1.5 to 0 eV": 0.91, "−0.3 to 0 eV": 0.77, "0 to 0.3 eV": 0.68, "0 to 1.5 eV": 1.07}, "shares_at_the_fermi_level_percent": {"Ir 5d": 51, "Fe 3d": 20, "V 3d": 19, "the rest": 11}, "states_at_the_fermi_level_per_eV_per_atom_of_its_element": {"V 3d": 1.05, "Fe 3d": 0.56, "Ir 5d": 0.57}}, "structure": {"cell": {"a": 5.444, "b": 8.584, "c": 9.286}, "sites": [["V", "4a", 0, 0, 0], ["Fe", "8c", 0, 0.2471, 0.3278], ["Ir", "4a", 0, 0, 0.4992], ["Ir", "8b", 0.25, 0.25, 0.0783], ["Ir", "8d", 0.249, 0, 0.757]], "relaxed_in": "r²SCAN", "starting_structure": "a calculated one from the Alexandria database"}, "ground_state": {"method": "r²SCAN", "program": "our DFT code", "energy_above_hull_meV_per_atom": 107, "magnetic_order": "antiferromagnetic"}, "notes_on_the_results": {"notes": ["Within 1.5 eV of the Fermi level the density of states, per eV and atom and averaged over about 0.1 eV, is highest (1.64) at +1.35 eV. Within 1.5 eV of the Fermi level it is lowest (0.67) at +0.15 eV."]}, "run_times": {"this_property": ["Our DFT code, r²SCAN single point with density of states (16 atoms, 252 k-points, 1,452-point k-mesh for the density of states, spin-polarised): 2.9 min on 16 vCPUs (AMD EPYC)."]}}